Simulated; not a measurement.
{"material": "Al0.75Sc0.25N with In on 2.08% of the cation sites, stress-free", "series": ["Al0.75Sc0.25N with 1 X on cation sites, in a cell of 48 formula units, stress-free: the element X changes", "Wurtzites with 1 In on cation sites, in a cell of 48 formula units, stress-free: the host changes", "Al0.75Sc0.25N with n In on cation sites, in a cell of 48 formula units, stress-free: the number n changes"], "method": "Plane-wave PAW DFT in our DFT code, with static nuclei, in a neutral periodic cell of 48 formula units, Al35Sc12InN48. Structures were searched with the learned potential PET-MAD, which also proposed the steps, and relaxed on r²SCAN+rVV10's forces at the k-point (¼, ¼, ¼). Values in r²SCAN, PBEsol and LDA are each relaxed again in that functional, on its own lattice, and HSE06's are single points on the r²SCAN+rVV10 structures. Energies, gaps and charges are taken on four k-points that include Γ, after a search for lower electronic states, which also tries spin in the main method, and in the others if the gap is narrow. A gap is between the last filled and the first empty level there, a defect's included. The smooth cutoff is centred at 570 eV, or 510 eV in HSE06. The cell's size and c/a are free, and it keeps its hexagonal or cubic shape. The cations are in one fixed quasi-random arrangement. Coordinations are Hoppe's effective ones, with their weighted bond lengths. The layered structure is the wurtzite's own cell, relaxed with each column's mean buckling held at zero, so it needn't be a minimum. Rock salt and zinc blende have a quasi-random arrangement of their own. Two cells' levels are lined up by the mean electrostatic potential at their N atoms. There is no vibrational, surface or interface energy.", "known_errors": ["The checks against measurements give mean differences, for r²SCAN+rVV10 unless another method is named. Our marks were set beforehand. A value's is in brackets, and changes between compositions or stresses have to be within 50% of their size, with 80% going the right way.", "The lattice constant a, against AlScN and GaScN films: 0.8% off on 13 values (mark 1%); the changes are 31% off; 9 of 9 go the right way. This met our marks.", "The ratio c/a, against AlScN, AlBN, GaScN and ZnMgO films: 0.9% off on 20 values (mark 1.5%); the changes are 33% off; 12 of 12 go the right way. This met our marks.", "The HSE06 gap, against AlScN, AlBN, AlYN and ZnMgO films: 12% off on 13 values (mark 10%); the changes are 39% off; 7 of 8 go the right way. This missed our marks.", "The dopant's share past which rock salt is lower than wurtzite, against where it first appears in films: 33% off on 4 values (mark 25%). This missed our marks. It's 49% against 35 to 40% in AlScN, 37% against 58% in ZnMgO, and 19% against 30% in AlCrN.", "Other dopants weren't checked, nor the effects of vacancies or strain.", "VASP's r²SCAN+rVV10 differs by 1% on 7 energies (of 339 meV per formula unit on average).", "In undoped crystals, on 33 energies (of 350 meV per formula unit on average), the differences from the RPA are 3% for r²SCAN+rVV10, 5% for r²SCAN, 9% for PBEsol, 6% for LDA and 4% for HSE06.", "A doped cell's stress-free phases are searched twice, the second time harder. So a lower form may remain.", "Another quasi-random arrangement of the dopants changed 36 energies between phases by 5% on average, and 27 meV per formula unit at most."], "energy_over_the_wurtzite_phase_meV_per_formula_unit": {"layered hexagonal (held flat)": {"r²SCAN+rVV10": 124.4, "r²SCAN": 135.1, "PBEsol": 87.6, "LDA": 79.7, "HSE06": 123.1, "methods_agree_on_the_sign": "yes"}, "rock salt": {"r²SCAN+rVV10": 174.8, "r²SCAN": 219.8, "PBEsol": 93.9, "LDA": 73.7, "HSE06": 179.9, "methods_agree_on_the_sign": "yes"}, "zinc blende": {"r²SCAN+rVV10": 99.1, "r²SCAN": 98.3, "PBEsol": 92.0, "LDA": 94.9, "HSE06": 102.9, "methods_agree_on_the_sign": "yes"}}, "lowest_of_these": {"r²SCAN+rVV10": "wurtzite", "r²SCAN": "wurtzite", "PBEsol": "wurtzite", "LDA": "wurtzite", "HSE06": "wurtzite"}, "changes": {"from": "AlN with Sc on 25% of the cation sites, stress-free", "the layered hexagonal (held flat) phase's energy over the wurtzite phase's, in meV per formula unit": {"r²SCAN+rVV10": 12.8, "r²SCAN": 12.8, "PBEsol": 12.8, "LDA": 13.3, "HSE06": 13.4, "methods_agree_on_the_sign": "yes"}, "the rock salt phase's energy over the wurtzite phase's, in meV per formula unit": {"r²SCAN+rVV10": 17.1, "r²SCAN": 17.4, "PBEsol": 19.4, "LDA": 20.3, "HSE06": 19.6, "methods_agree_on_the_sign": "yes"}, "the zinc blende phase's energy over the wurtzite phase's, in meV per formula unit": {"r²SCAN+rVV10": -0.7, "r²SCAN": -0.6, "PBEsol": -1.4, "LDA": -1.6, "HSE06": -0.8, "methods_agree_on_the_sign": "too close to tell"}, "the wurtzite phase's gap, in eV": {"r²SCAN+rVV10": 0.04, "r²SCAN": 0.03, "PBEsol": 0.05, "LDA": 0.06, "HSE06": 0.03, "methods_agree_on_the_sign": "too close to tell"}, "the wurtzite phase's last filled and first empty levels, in eV": {"HSE06": [0.02, 0.05]}}, "phases": {"wurtzite": {"search": "PET-MAD relaxed 51 starts, of which 51 kept this phase, and r²SCAN+rVV10 refined 2.", "r²SCAN+rVV10": {"a_A": 3.226, "c_A": 5.024, "c_over_a": 1.558, "mean_u": 0.3899, "least_and_most_buckling_of_a_column_A": [0.35, 0.64], "volume_per_cation_site_A3": 22.63, "by_element": {"Al": {"coordination": 4.0, "bond_A": 1.903, "bader_charge_e": 2.5}, "Sc": {"coordination": 4.0, "bond_A": 2.074, "bader_charge_e": 1.89}, "In": {"coordination": 4.0, "bond_A": 2.116, "bader_charge_e": 1.52}, "N": {"coordination": 3.8, "bond_A": 1.934, "bader_charge_e": -2.32}}}, "r²SCAN": {"a_A": 3.229, "c_A": 5.036}, "PBEsol": {"a_A": 3.231, "c_A": 5.018}, "LDA": {"a_A": 3.207, "c_A": 4.97}, "gap_eV": {"r²SCAN+rVV10": 3.97, "r²SCAN": 4.0, "PBEsol": 3.48, "LDA": 3.46, "HSE06": 4.84}}, "layered hexagonal (held flat)": {"r²SCAN+rVV10": {"a_A": 3.403, "c_A": 4.267, "c_over_a": 1.254, "mean_u": 0.5, "least_and_most_buckling_of_a_column_A": [0.0, 0.0], "volume_per_cation_site_A3": 21.39, "by_element": {"Al": {"coordination": 4.6, "bond_A": 1.97, "bader_charge_e": 2.51}, "Sc": {"coordination": 4.9, "bond_A": 2.105, "bader_charge_e": 1.88}, "In": {"coordination": 4.7, "bond_A": 2.133, "bader_charge_e": 1.63}, "N": {"coordination": 4.6, "bond_A": 2.0, "bader_charge_e": -2.34}}}, "r²SCAN": {"a_A": 3.407, "c_A": 4.274}, "PBEsol": {"a_A": 3.41, "c_A": 4.259}, "LDA": {"a_A": 3.384, "c_A": 4.218}, "gap_eV": {"r²SCAN+rVV10": 2.26, "r²SCAN": 2.28, "PBEsol": 1.86, "LDA": 1.81, "HSE06": 3.13}, "last_filled_and_first_empty_levels'_shifts_from_the_wurtzite_phase_eV": {"HSE06": [1.31, -0.4]}}, "rock salt": {"search": "PET-MAD relaxed 51 starts, of which 51 kept this phase, and r²SCAN+rVV10 refined 2.", "r²SCAN+rVV10": {"a_A": 4.185, "volume_per_cation_site_A3": 18.32, "by_element": {"Al": {"coordination": 5.9, "bond_A": 2.059, "bader_charge_e": 2.53}, "Sc": {"coordination": 5.9, "bond_A": 2.156, "bader_charge_e": 1.9}, "In": {"coordination": 5.9, "bond_A": 2.183, "bader_charge_e": 1.69}, "N": {"coordination": 5.8, "bond_A": 2.081, "bader_charge_e": -2.35}}}, "r²SCAN": {"a_A": 4.191}, "PBEsol": {"a_A": 4.187}, "LDA": {"a_A": 4.151}, "gap_eV": {"r²SCAN+rVV10": 2.24, "r²SCAN": 2.26, "PBEsol": 1.75, "LDA": 1.7, "HSE06": 3.07}, "last_filled_and_first_empty_levels'_shifts_from_the_wurtzite_phase_eV": {"HSE06": [1.07, -0.7]}}, "zinc blende": {"search": "PET-MAD relaxed 51 starts, of which 51 kept this phase, and r²SCAN+rVV10 refined 2.", "r²SCAN+rVV10": {"a_A": 4.502, "volume_per_cation_site_A3": 22.82, "by_element": {"Al": {"coordination": 4.0, "bond_A": 1.908, "bader_charge_e": 2.48}, "Sc": {"coordination": 4.0, "bond_A": 2.065, "bader_charge_e": 1.86}, "In": {"coordination": 4.0, "bond_A": 2.117, "bader_charge_e": 1.46}, "N": {"coordination": 3.8, "bond_A": 1.938, "bader_charge_e": -2.31}}}, "r²SCAN": {"a_A": 4.509}, "PBEsol": {"a_A": 4.506}, "LDA": {"a_A": 4.47}, "gap_eV": {"r²SCAN+rVV10": 3.4, "r²SCAN": 3.43, "PBEsol": 2.91, "LDA": 2.91, "HSE06": 4.17}, "last_filled_and_first_empty_levels'_shifts_from_the_wurtzite_phase_eV": {"HSE06": [-0.16, -0.83]}}}, "r²SCAN+rVV10_structure_of_the_wurtzite_phase": {"cell_A": [[9.677, 0.0, 0.0], [0.0, 11.174, 0.0], [0.0, 0.0, 10.048]], "fractional_positions": {"Al": "0.9985 0.0049 0.0007; 0.1617 0.2508 0.0020; 0.9989 0.1636 0.2511; 0.1633 0.4076 0.2487; 0.9935 0.0016 0.5022; 0.1537 0.2531 0.5010; 0.9946 0.1686 0.7519; 0.1586 0.4143 0.7531; 0.9988 0.4950 0.9937; 0.1585 0.9232 0.2575; 0.9950 0.4961 0.5100; 0.1579 0.7542 0.5126; 0.9903 0.6636 0.7492; 0.1589 0.9218 0.7480; 0.3313 0.1735 0.2623; 0.5037 0.4106 0.2568; 0.5097 0.2492 0.4990; 0.3325 0.4951 0.0066; 0.5027 0.7482 0.9967; 0.5072 0.9217 0.2580; 0.5105 0.7516 0.5057; 0.5047 0.9134 0.7458; 0.8359 0.2478 0.9994; 0.6691 0.1622 0.2580; 0.6743 0.9983 0.5044; 0.8345 0.2492 0.5043; 0.6754 0.1643 0.7468; 0.8359 0.4151 0.7534; 0.6664 0.5018 0.9972; 0.8348 0.7505 0.9951; 0.8351 0.9231 0.2538; 0.6770 0.5022 0.5058; 0.8327 0.7517 0.5081; 0.6758 0.6702 0.7537; 0.8397 0.9167 0.7490", "Sc": "0.1579 0.7524 0.9843; 0.3309 0.9999 0.0071; 0.5036 0.2534 0.0020; 0.3330 0.9957 0.4835; 0.3285 0.1651 0.7359; 0.5049 0.4178 0.7402; 0.3338 0.6732 0.2432; 0.3274 0.4964 0.4852; 0.3345 0.6672 0.7421; 0.6727 0.9954 0.9934; 0.8334 0.4103 0.2449; 0.6672 0.6712 0.2431", "In": "0.0010 0.6672 0.2536", "N": "0.9992 0.0034 0.1924; 0.1644 0.2448 0.1941; 0.9959 0.1644 0.4414; 0.1442 0.4109 0.4359; 0.9972 0.0060 0.6907; 0.1464 0.2561 0.6886; 0.9988 0.1691 0.9428; 0.1664 0.4149 0.9437; 0.0125 0.4905 0.1794; 0.1694 0.7708 0.1877; 0.9977 0.6632 0.4666; 0.1453 0.9111 0.4445; 0.9980 0.4985 0.6992; 0.1489 0.7565 0.7048; 0.9826 0.6546 0.9377; 0.1550 0.9301 0.9343; 0.3330 0.0051 0.2272; 0.5023 0.2454 0.2121; 0.3300 0.1848 0.4544; 0.5192 0.4137 0.4490; 0.3330 0.9830 0.6925; 0.5158 0.2407 0.6876; 0.3231 0.1739 0.9438; 0.4996 0.4286 0.9455; 0.3333 0.4836 0.2044; 0.5006 0.7689 0.1839; 0.3322 0.6844 0.4603; 0.5204 0.9107 0.4449; 0.3172 0.4908 0.6885; 0.5187 0.7520 0.6925; 0.3419 0.6580 0.9562; 0.4981 0.9054 0.9328; 0.6681 0.0022 0.2024; 0.8325 0.2336 0.1889; 0.6726 0.1629 0.4476; 0.8343 0.4146 0.4533; 0.6726 0.9984 0.6969; 0.8342 0.2511 0.6934; 0.6794 0.1705 0.9337; 0.8314 0.4131 0.9466; 0.6545 0.4940 0.1850; 0.8332 0.7686 0.1817; 0.6719 0.6656 0.4509; 0.8349 0.9151 0.4451; 0.6850 0.5094 0.6949; 0.8342 0.7539 0.6958; 0.6694 0.6677 0.9466; 0.8507 0.9104 0.9360"}}, "run_times": ["one phase's search with PET-MAD, and its r²SCAN+rVV10 relaxations in our DFT code, 6 runs (96 atoms): 132 to 261 s each on 8 vCPUs (AMD EPYC).", "one route's r²SCAN+rVV10 relaxations and elastic bands in our DFT code, with starts and steps from PET-MAD (96 atoms): 619 s on 8 vCPUs (AMD EPYC).", "r²SCAN+rVV10 single points in our DFT code, with a search for lower electronic states and Bader charges (96 atoms): 366 s on 16 vCPUs (AMD EPYC).", "the phases, bands and saddle relaxed again in r²SCAN, in our DFT code, with steps from PET-MAD (96 atoms): 576 s on 8 vCPUs (AMD EPYC).", "r²SCAN single points in our DFT code, with a search for lower electronic states (96 atoms): 142 s on 16 vCPUs (AMD EPYC).", "the phases, bands and saddle relaxed again in PBEsol, in our DFT code, with steps from PET-MAD (96 atoms): 574 s on 8 vCPUs (AMD EPYC).", "PBEsol single points in our DFT code, with a search for lower electronic states (96 atoms): 53 s on 16 vCPUs (AMD EPYC).", "the phases, bands and saddle relaxed again in LDA, in our DFT code, with steps from PET-MAD (96 atoms): 360 s on 8 vCPUs (AMD EPYC).", "LDA single points in our DFT code, with a search for lower electronic states (96 atoms): 51 s on 16 vCPUs (AMD EPYC).", "HSE06 single points in our DFT code, with a search for lower electronic states (96 atoms): 33 s on one H200."]}